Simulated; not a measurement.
{"formula": "Ba6Au2In", "space_group": "Immm", "property": "Mössbauer parameters", "of": {"nucleus": "197Au"}, "method": {"name": "r²SCAN", "program": "dft", "known_error": "Those of linear gold(I) were 11 to 38% too small, and those of square-planar gold(III) up to 1.9 mm/s off, most of all where the measured one is near zero. These runs use the DFT code's usual PAW data, as the ground state did."}, "notes": ["The hyperfine field rests on the calculated magnetic order, leaves out its orbital and dipolar parts, which can be as large, and isn't given as a value. It has hardly been tested at this nucleus, and may be several times off.", "Spin–orbit coupling is left out, which can move the gradients at and beside Au and In. In our tests it moved some heavy elements' by next to nothing, and Bi's in Bi₂Se₃ by over half.", "The gradients are those of the magnetic state, whose order, uneven filling of the orbitals or slight distortion can give a site a gradient or an asymmetry that the structure's symmetry forbids.", "Where the asymmetry is near 1, the signs and Vzz's axis say little.", "The line was fitted to shifts from −1.47 to +2.45 mm/s, so one outside that range may be further off.", "The remaining notes are on the crystal's structure and ground state.", "r²SCAN can give a metal moments that are too large, or that the real one lacks, and can choose the wrong order."], "values": {"sites": {"Au1": {"isomer_shift_mm_per_s": null, "quadrupole_splitting_mm_per_s": 1.49, "Vzz_1e21_V_per_m2": 12.2, "asymmetry": 0.97, "Vzz_axis": "along c", "contact_hyperfine_field_T": null}, "Au2": {"isomer_shift_mm_per_s": null, "quadrupole_splitting_mm_per_s": 1.23, "Vzz_1e21_V_per_m2": 10.7, "asymmetry": 0.71, "Vzz_axis": "along a", "contact_hyperfine_field_T": null}}}, "structure": {"cell": {"a": 10.892, "b": 11.716, "c": 12.04}, "sites": [["Ba", "8l", 0, 0.3168, 0.2416], ["Ba", "8m", 0.1858, 0, 0.1597], ["Ba", "8n", 0.283, 0.3278, 0], ["Au", "4g", 0, 0.1767, 0], ["Au", "4i", 0, 0, 0.3773], ["In", "2b", 0, 0.5, 0.5], ["In", "2d", 0.5, 0, 0.5]], "relaxed_in": "r²SCAN", "starting_structure": "a calculated one from the Alexandria database"}, "ground_state": {"method": "r²SCAN", "program": "dft", "energy_above_hull_meV_per_atom": 15, "magnetic_order": "ferromagnetic"}, "notes_on_the_results": {"notes": ["The parameters are for atoms at rest. Velocities are for the γ ray of 77.3 keV. The splitting has the sign of eQVzz, for the ground level's tabulated quadrupole moment Q of +547 mb (Stone, IAEA, INDC(NDS)-0833, 2021). A site's number counts its element's sites in the structure's order.", "At Au1 the isomer shift comes out as +7.22 mm/s.", "At Au1 the calculation gives a contact hyperfine field of +53.6 T, counted as positive along the crystal's net spin moment.", "At Au2 the isomer shift comes out as +6.96 mm/s.", "At Au2 the calculation gives a contact hyperfine field of +17.5 T, counted as positive along the crystal's net spin moment.", "The isomer shift is against a source in Pt, from the density at the nucleus by a straight line that is fitted to the measured shifts of 12 sites. It misses those by nearly a fifth of their range, so the shift isn't given as a value."]}, "run_times": {"this_property": ["r²SCAN single point with electric field gradients (18 atoms, 256 k-points, spin-polarised): 7.2 min on 16 vCPUs (Intel Xeon).", "r²SCAN single point with electric field gradients on a coarser k-mesh as a check (18 atoms, 5×5×5 k-mesh, spin-polarised): 2.3 min on 16 vCPUs (Intel Xeon).", "Together these used 2.5 vCPU-hours."]}}